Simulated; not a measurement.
{"formula": "Ba6Ag3O", "space_group": "Cmc2_1", "property": "plasma frequency and Fermi velocity", "method": {"name": "r²SCAN", "program": "The DFT code and BoltzTraP2 26.3.1", "known_error": "In our tests on 28 metals, its plasma frequencies missed the measured ones by 13% in the median and were mostly too high, most of all in the magnets Fe and FeSn, at 1.7 and 2.6 times the measured."}, "notes": ["BoltzTraP2 interpolated the bands from 832 irreducible k-points. The sums over the Fermi surface are at 300 K, without spin–orbit coupling. The plasma frequency is Drude's, unscreened. All electrons are taken to have one mean free path λ, which isn't calculated. Correlations that make electrons heavier are left out."], "values": {"plasma_frequency_eV": 1.32, "rms_fermi_velocity_1e5_m_per_s": 1.76, "resistivity_times_mean_free_path_1e-16_ohm_m2": 54.9, "lowest_plasma_frequency_eV": 1.23, "highest_plasma_frequency_eV": 1.39, "resistivity_times_mean_free_path_along_best_axis_1e-16_ohm_m2": 51.6, "resistivity_times_mean_free_path_along_worst_axis_1e-16_ohm_m2": 58.6}, "structure": {"cell": {"a": 12.992, "b": 16.459, "c": 7.857}, "sites": [["Ba", "4a", 0, 0.0549, 0], ["Ba", "4a", 0, 0.2193, 0.4032], ["Ba", "8b", 0.1528, 0.2662, 0.9429], ["Ba", "8b", 0.1661, 0.4776, 0.4211], ["Ag", "4a", 0, 0.3926, 0.7008], ["Ag", "8b", 0.1674, 0.1037, 0.6436], ["O", "4a", 0, 0.2024, 0.0831]], "relaxed_in": "r²SCAN", "starting_structure": "a calculated one from the Alexandria database"}, "ground_state": {"method": "r²SCAN", "program": "dft", "energy_above_hull_meV_per_atom": 43, "magnetic_order": "none"}, "notes_on_the_results": {"notes": ["The plasma frequency is 1.39 eV along b, 1.34 along c and 1.23 along a, with a root mean square of 1.32. On their own k-mesh, these sums have 0.91 states per eV and atom at the Fermi level.", "The resistivity times λ is 51.6 × 10⁻¹⁶ Ω m² along b, 54.9 along c and 58.6 along a, with a harmonic mean of 54.9."]}, "run_times": {"this_property": ["r²SCAN single point with band energies, 9 runs (20 atoms, 54 k-points): from 20 s (bands at 24 k-points) to 3.3 min (bands at 832 k-points) on 16 vCPUs, summing to 16 min.", "BoltzTraP2, band interpolation and Boltzmann transport, 5 runs (20 atoms, 10 bands): from 2 s (24 irreducible k-points) to 6 s (832 irreducible k-points) on 4 vCPUs (Intel Xeon), summing to 16 s.", "Together these used 4.2 vCPU-hours."]}}